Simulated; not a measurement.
{"formula": "CsGdTe4", "space_group": "P4/nbm", "property": "dielectric response", "method": {"name": "r²SCAN+rVV10 finite displacements for the vibrations and the Born charges, by forces and Berry phases, and PBEsol perturbation theory for the electronic permittivity, at 0 K, in its magnetic order and averaged over that order's domains", "program": "dft", "known_error": "In our tests on magnetic insulators, nearly all with a U, PBEsol's electronic permittivity on its own structures was typically 17% above the measured one (17 crystals, whose mean errors ran from 5 to 40%), and in CrN, where it stood in as it does here, both permittivities were about 35% above those of one measured film."}, "notes": ["The indices and the reflectance, at normal incidence, hold well below the gap and above the vibrations, and the polarisability is by Clausius and Mossotti's relation. A single permittivity is a mean over directions, and the single index and the reflectance follow from the mean electronic permittivity. The principal indices are listed lowest first, and the birefringence is their spread.", "Tensors have x along a and y in the plane of a and b, and a Born tensor is that of the atom at its site's listed position, with a row for each direction of the field.", "The listed frequencies are harmonic, at Γ and transverse, with each degenerate set given once. Stability away from Γ wasn't calculated.", "The values leave out spin–orbit coupling.", "The remaining notes are on the crystal's structure and ground state.", "r²SCAN+rVV10 can choose the wrong magnetic order, or give one to a crystal that really has none."], "caution": "Some of these results are doubtful; see the notes after them.", "values": {"static_permittivity": 14.0, "electronic_permittivity": 11.1, "ionic_permittivity": 2.91, "refractive_index": 3.33, "principal_refractive_indices": [2.267, 3.756, 3.756], "birefringence": 1.489, "reflectance_below_the_gap": 0.29, "electronic_polarisability_Å3_per_formula_unit": 41.1, "static_permittivity_tensor": [[17.4, 0, 0], [0, 17.4, 0], [0, 0, 7.27]], "electronic_permittivity_tensor": [[14.1, 0, 0], [0, 14.1, 0], [0, 0, 5.14]], "born_charges_e": [{"site": "Cs", "mean": 1.46, "tensor": [[1.08, 0, 0], [0, 1.08, 0], [0, 0, 2.22]]}, {"site": "Gd", "mean": 2.95, "tensor": [[3.68, 0, 0], [0, 3.68, 0], [0, 0, 1.48]]}, {"site": "Te", "mean": -1.1, "tensor": [[-1.19, -1.17, 0.45], [-1.17, -1.19, -0.45], [0.01, -0.01, -0.93]]}], "infrared_active_frequencies_cm-1": [46, 80, 81, 87, 124, 129, 168], "permittivity_that_each_adds": [0.38, 0.6, 0.02, 0.11, 1.69, 0.11, 0.0], "other_optical_frequencies_cm-1": [34, 42, 56, 69, 74, 74, 78, 87, 92, 93, 107, 112, 112, 122, 168, 177, 179], "highest_polar_longitudinal_frequency_cm-1": 168}, "structure": {"origin_choice": 2, "cell": {"a": 6.879, "c": 9.424}, "sites": [["Cs", "2a", 0.25, 0.25, 0], ["Gd", "2b", 0.25, 0.25, 0.5], ["Te", "8m", 0.1061, 0.8939, 0.3048]], "relaxed_in": "r²SCAN+rVV10", "starting_structure": "a measured one from the Crystallography Open Database"}, "ground_state": {"method": "r²SCAN+rVV10", "program": "dft", "energy_above_hull_meV_per_atom": 0, "magnetic_order": "antiferromagnetic"}, "notes_on_the_results": {"notes": ["Perturbation theory here doesn't take r²SCAN with spin, so the electronic permittivity is PBEsol's, on the same structure. HSE06 gave no electronic permittivity. One of its runs stopped before its end. So PBEsol stood in for HSE06. In our tests PBEsol+U's value was 8 to 34% above HSE06's in seven magnets, and 81% in one with a narrow gap, so it doesn't compare well with another crystal's in HSE06.", "Of the 2.91 that the ions add to the mean permittivity, 1.69 comes from the vibration at 124 cm⁻¹ (kinetic energy 61% Gd and 39% Te), 0.60 from that at 80 cm⁻¹ (83% Cs and 16% Te) and 0.38 from that at 46 cm⁻¹ (80% Cs and 16% Te). The polar vibrations' mean frequency, weighted by what each adds and taken over inverse squares, is 85 cm⁻¹.", "The lowest optical vibration's kinetic energy is 66% Te and 25% Gd, and the highest one's 100% Te.", "With so narrow a gap the electronic permittivity can be far off.", "The structure's symmetry forbids piezoelectricity.", "A comparison in PBEsol, without dispersion forces, on the crystal relaxed again, gave no result. One of its runs stopped before its end. That relaxation, and any run in PBEsol with phonons or Berry phases, count in this record's times, but not in its values.", "The remaining notes are on the crystal's structure and ground state.", "In r²SCAN+rVV10, a gap as narrow as this crystal's is often half the real one, or less."]}, "run_times": {"this_property": ["r²SCAN+rVV10 finite-difference Γ-point phonons with their ground state (24 atoms, 54 k-points, spin-polarised): 30 min on 16 vCPUs (AMD EPYC).", "r²SCAN+rVV10 single point with Berry-phase polarisation, 13 runs (24 atoms, 4×4×4 k-mesh, spin-polarised): 59 s to 2.3 min each on 16 vCPUs (AMD EPYC), summing to 24 min.", "HSE06 single point (24 atoms, 3×3×3 k-mesh, spin-polarised): 3.1 min on 16 vCPUs (AMD EPYC).", "HSE06 DFPT permittivity and Born charges with their ground state, unfinished (24 atoms, 3×3×3 k-mesh, spin-polarised): 10 h on 32 vCPUs (AMD EPYC).", "PBEsol single point (24 atoms, 3×3×3 k-mesh, spin-polarised): 33 s on 4 vCPUs (AMD EPYC).", "PBEsol single point, 2 runs (24 atoms, spin-polarised): 16 s (54 k-points) and 18 s (64 k-points) on 16 vCPUs (AMD EPYC).", "PBEsol single point with band energies, 8 runs (24 atoms, 54 k-points, spin-polarised): from 20 s (bands at 7 k-points) to 41 s (bands at 35 k-points) on 16 vCPUs (AMD EPYC), summing to 4.2 min.", "PBEsol DFPT permittivity and Born charges with their ground state (24 atoms, 54 k-points, further k-points of its own for the field's response, spin-polarised): 12 min on 16 vCPUs (AMD EPYC).", "PBEsol relaxation, 2 runs (24 atoms, spin-polarised): 24 s (3×3×3 k-mesh, 7 steps) and 24 s (54 k-points, 4 steps) on 16 vCPUs (AMD EPYC).", "PBEsol DFPT Γ-point phonons, permittivity and Born charges with their ground state, unfinished (24 atoms, 54 k-points, spin-polarised): 75 min on 32 vCPUs (AMD EPYC).", "Together these used 380 vCPU-hours."]}}